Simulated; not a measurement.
{"formula": "Ba4TiN4", "space_group": "P-1", "property": "point defect", "of": {"defect": "Ta on Ti's site"}, "method": {"name": "HSE06 supercell at one k-point, with the atoms held where r²SCAN left them after a search in PBEsol, and corrected for its size", "program": "VASP 6.6.1, with our DFT code for the band gap and the permittivities, and pydefect 0.10.1 for the correction"}, "notes": ["Charges from +1 to −1 were calculated, in a supercell of 54 atoms whose images lie 10.7 Å apart. There, at one mean-value k-point, away from Γ, VASP relaxed ten defect structures with PBEsol, and then, with r²SCAN, the best at each charge that the defect held. A relaxation stops, often at its first step in the second functional, once it is predicted to gain under 4 meV more in the first or 8 meV in the second, and that gain is counted. One that runs out of steps may have up to 50 meV left. The size correction (after Kumagai and Oba) uses a static permittivity of 21 to 31 by axis.", "Only the nearest neighbours are listed, so longer bonds may be left out.", "The remaining notes are on the crystal's structure and ground state.", "The gap in r²SCAN is typically 20 to 30% too narrow, by our tests."], "caution": "Some of these results are doubtful; see the notes after them.", "structure": {"cell": {"a": 6.716, "b": 6.79, "c": 9.646, "alpha": 72.2, "beta": 79.42, "gamma": 66}, "sites": [["Ba", "2i", 0.2114, 0.005, 0.0617], ["Ba", "2i", 0.2471, 0.7304, 0.4604], ["Ba", "2i", 0.2697, 0.0766, 0.6542], ["Ba", "2i", 0.2914, 0.5245, 0.8797], ["Ti", "2i", 0.2312, 0.3381, 0.2562], ["N", "2i", 0.035, 0.1746, 0.3177], ["N", "2i", 0.0755, 0.6388, 0.1373], ["N", "2i", 0.4004, 0.3141, 0.4113], ["N", "2i", 0.4591, 0.1807, 0.1267]], "relaxed_in": "r²SCAN", "starting_structure": "a calculated one from the Materials Project"}, "values": {"host_band_gap_eV": 1.67, "stable_charges": [1, 0], "transition_levels": [{"charges": "+1/0", "above_valence_band_eV": null, "below_conduction_band_eV": null}]}, "ground_state": {"method": "r²SCAN", "program": "our DFT code", "energy_above_hull_meV_per_atom": 44, "magnetic_order": "none"}, "notes_on_the_results": {"notes": ["VASP then ran HSE06 on two of the defect's structures and on the perfect cell, with the atoms held. Those are the states that were stable in r²SCAN or might become so, with any other spin that lay lowest in PBEsol but that neither of the two could hold, and the hybrid hasn't tested any other charge. The valence-band top is the perfect cell's highest level, moved by r²SCAN's step from its k-point to the true top, and the gap of 1.7 eV is HSE06's by our DFT code.", "A carrier is widely spread in the hybrid. In so small a cell its exchange with itself and the size correction then make its level too deep, so that isn't settled.", "As the Fermi level rises through the gap, the defect's charge goes from +1 to 0. (+1/0) isn't settled, and came out 1.40 eV above the valence-band top and 0.27 eV below the conduction-band bottom. No negative state was found to be stable in the gap.", "Counting from the valence-band top, the study from r²SCAN's energies, in the same gap, has (+1/0) shallow, about 0.015 eV from the conduction-band bottom by a hydrogen-like model.", "At a charge of +1, it has 4 N at 1.96 Å, where Ti had 4 N at 1.96 Å. At a charge of 0, with one unpaired electron and 46% of the atoms' spin on three Ba, it has 4 N at 1.95 to 1.98 Å, where Ti had 4 N at 1.96 Å.", "At a charge of 0 a carrier has a wide orbital, which in so small a cell gains up to 0.11 eV too much by exchange with itself, so it may be bound that much less.", "Where Ta has a partly filled d or f shell, its levels are less sure, since its structures and spins come from semilocal functionals, and a hybrid too can misplace such a shell. At a charge of −1 the extra electrons spread widely from each of the search's usual starting structures that settled in PBEsol, whose conduction band lies too low. So four distorted starting structures were relaxed again at a k-point where that band lies 0.08 eV higher. None gave a settled structure with those electrons localised in the gap. A DX centre isn't ruled out."], "on_the_method": {"known_error": "Twenty donors' levels were 0.13 eV from measured ones on average, but the eight deeper than 0.1 eV were 0.3 off and the worst 1.2."}}, "run_times": {"this_property": ["Our DFT code, r²SCAN single point (18 atoms, 24 k-points): 18 s on 4 vCPUs (Intel Xeon).", "Our DFT code, HSE06 single point with band energies (18 atoms, 48 k-points, bands at 1 k-point): 2.6 min on 32 vCPUs (Intel Xeon).", "Our DFT code, r²SCAN single point with band energies (18 atoms, 60 k-points, bands at 4 k-points): 10 s on 16 vCPUs (Intel Xeon).", "Our DFT code, r²SCAN DFPT Γ-point phonons, permittivity and Born charges with their ground state (18 atoms, 75 k-points, further k-points of its own for the field's response): 91 s on 16 vCPUs (AMD EPYC).", "pydefect, finite-size charge corrections, 10 runs: 2 to 4 s each on 4 vCPUs, summing to 30 s.", "Its runs, timed or not, include those on the perfect crystal, and the semilocal search for the defect's structures."]}}